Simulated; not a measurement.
{"formula": "UFeSi", "space_group": "Pnma", "property": "magnetic ordering temperature, exchange couplings and magnons", "method": {"name": "r²SCAN linear response, with a classical Monte Carlo", "program": "The DFT code and UppASD 6.0.2"}, "notes": ["The spins are turned slightly, with all the electrons free to relax, and the energy is mapped on E = −Σ J e·e over pairs of unit vectors, so a positive J favours parallel spins.", "The response is on a k-mesh of 500 points, with 132 empty bands and a smearing of 0.1 eV.", "The Curie–Weiss temperature is much rougher than an ordering temperature, and can have the wrong sign where couplings compete.", "The remaining notes are on the crystal's structure and ground state.", "A partly filled 5f shell has several states in r²SCAN, and a calculation can end in one that is up to 0.1 eV per atom above the lowest, with another gap and another ranking of the magnetic orders. In our tests, r²SCAN's volumes for metals with moments on uranium ran from 4% too small to 7% too large.", "DFT can miss strong correlation in the 5f bands of uranium, so the real states at the Fermi level may be quite different.", "r²SCAN can give a metal moments that are too large, or that the real one lacks, and can choose the wrong order."], "caution": "Some of these results are doubtful; see the notes after them.", "values": {"curie_temperature_K": null}, "structure": {"cell": {"a": 7.13, "b": 4.233, "c": 6.578}, "sites": [["U", "4c", 0.0214, 0.25, 0.1781], ["Fe", "4c", 0.356, 0.25, 0.944], ["Si", "4c", 0.195, 0.25, 0.6139]], "relaxed_in": "r²SCAN", "starting_structure": "a measured one from the Crystallography Open Database"}, "measured": ["Measurements find no magnetic order, by magnetic susceptibility, on a single crystal (quoted by Adamska et al., Journal of Alloys and Compounds, 2011)."], "ground_state": {"method": "r²SCAN", "program": "dft", "energy_above_hull_meV_per_atom": 0, "magnetic_order": "ferrimagnetic", "kind_of_order_is_decided_in_this_method": false}, "notes_on_the_results": {"notes": ["Because of the f moments of U, none of the figures below is given as a value.", "In this calculation it is a metal. Its spins are U 2.37 and Fe 1.84 μB, with what they induce around them. Spin–orbit coupling is left out, and the functional describes the f moments of U badly, so what follows may be far from the truth.", "The chief couplings in meV, each with the first atom's number of such neighbours and how their spins lie: U–Fe −80.7 (1 at 2.75 Å, opposed), −65.9 (1 at 2.84 Å, opposed), −31.8 (2 at 2.88 Å, opposed), −3.2 (2 at 3.52 Å, opposed); Fe–Fe +35.6 (2 at 3.04 Å, parallel), −7.9 (4 at 4.19 Å, parallel); U–U +24.4 (2 at 3.17 Å, parallel). They are chosen by strength, number and nearness, and the strongest left out is Fe–Fe −11.0 (2 at 4.23 Å, parallel).", "All of one atom's couplings add up to: U +260, Fe +285 meV. In such a sum each counts as positive where it favours this order. The model fades them out between 7 and 14 Å, and each sum is of the faded ones, though the chief couplings are given whole. In the model, parallel spins lie 241 meV per spin above this order, with the structure held.", "In the model this order is stable against every small turn, so no spiral, canting or other order lies lower.", "In a classical Monte Carlo (UppASD) it orders at 687 K, against 1050 K in mean field. The Curie–Weiss temperature is −792 K. In a ferrimagnet the Curie–Weiss temperature describes only the susceptibility far above the transition, and says little about the transition itself.", "Magnons, by UppASD's linear spin-wave theory without anisotropy: their band is 481 meV wide, and the stiffness D of ħω = Dq² is 2590 meV Å², the geometric mean of three principal values that run from 1900 to 3900. That is an exchange stiffness A of 11 pJ/m. The higher magnons would be broadened by the electrons' spin flips.", "The remaining notes are on the crystal's structure and ground state.", "Started from a learned potential's guess instead, DFT relaxes the crystal into another form, with space group Pnma and 15.94 Å³ per atom, which is 3 meV per atom lower.", "The ground state's moments on uranium are the spins alone, without the orbital moments that spin–orbit coupling brings. The real moments on uranium, and their order, may be quite different, and in many such metals they vanish.", "The magnetic order is undecided, since the lowest states are too close to rank with confidence.", "Spin–orbit coupling takes the ground state's density of states at the Fermi level from 0.74 to 0.92 per eV per atom. So large a change may come from a sharp peak, and is then unreliable."]}, "run_times": {"this_property": ["r²SCAN single point (12 atoms, 72 k-points, spin-polarised, light settings): 65 s on 4 vCPUs (AMD EPYC).", "r²SCAN single point with exchange couplings (12 atoms, 500 k-points, spin-polarised): 78 min on 16 vCPUs (AMD EPYC).", "UppASD, classical Heisenberg Monte Carlo temperature scan with the model's ground state and spin waves (8 spins and 1,856 couplings per cell, supercells of some thousands of spins): 26 s on 16 vCPUs (AMD EPYC).", "Together these used 21 vCPU-hours."]}}